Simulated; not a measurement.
{"molecule": "ZrOI", "what": "The cross section and rate for the ionisation of iodooxozirconium by electrons, with its polarisability, in the gas", "formula": "IOZr", "about": "Each species is calculated as one molecule in vacuum, in its lowest form found. Molecules are chosen to fill series, and some have never been made.", "series": ["The ions of MOI, in the gas", "The ions of Zr(O)X, in the gas", "The ions of ZrOIₙ, in the gas"], "method": {"structure": "The lowest form found of the neutral, a doublet, from starts that the learned potential OrbMol-v2 proposed. It was relaxed in ωB97X-D3(BJ), in PySCF.", "cross_section": "The binary-encounter-Bethe (BEB) model of Kim and Rudd (Phys. Rev. A 50, 3954), a formula with no fitted constant, on the binding and kinetic energies of Hartree–Fock orbitals from PySCF 2.15.1. Those are in def2-TZVP. The level with the largest share (97%) of the orbital that ωB97X-D3(BJ)'s ion lacks is moved to ωB97M-V's vertical ionisation energy, as is any that lies above that, and the others keep Hartree–Fock's energies, which are often too deep. The rates depend strongly on those levels, so they're rougher than the peak. It's the total over all the ions that a collision gives, but leaves out excitation followed by autoionisation. Orbitals of like energies are listed together. Atoms beyond Ne have that basis uncontracted, and SBKJC core potentials, after Huo and Kim (Chem. Phys. Lett. 319, 576). Ionisation from those cores is left out.", "on_G₀W₀'s_levels": "The same sum, on ωB97X-D3(BJ)'s orbitals in that basis, with their binding energies from PySCF's G₀W₀ (density-fitted, by analytic continuation), and with no level moved. Each estimates a band of the photoelectron spectrum, without spin–orbit coupling, though beyond about 20 eV a real band often breaks up into satellites. Levels that DFT puts deeper than 40 eV only keep DFT's energies, and are marked so. A level's make-up is Löwdin's, in the free atoms' orbitals. Each spin has levels of its own, which only roughly stand for the ion's multiplets.", "dipole_and_polarisability": "ωB97M-V without its VV10 term, in PySCF, with all electrons in x2c-TZVPPall and diffuse functions. The polarisability is the electronic part alone, from the dipole in small static fields."}, "checks_against_measurements": ["On 1 measured peak cross section of a transition metal's compound, BEB on Hartree–Fock's levels is off by 0.30 Å² (2.0%), but that is too few to judge. BEB on G₀W₀'s levels is off by 9.7%.", "The rates, and the cross sections away from the peak, aren't checked.", "On 23 measured first photoelectron bands of transition metals' compounds (mostly closed shells), G₀W₀ is off by a mean of 0.25 eV (2.6%) and at most 0.7 eV, which passes the limit of 5% that was set beforehand. Their deeper levels aren't checked.", "On 16 measured polarisabilities (of hydrides, halides, three metallocenes and OsO4), ωB97M-V is off by a mean of 0.31 Å³ (3.6%), which passes the limit of 6% that was set beforehand, as do its trends. It had no case like this one, so this counts as unchecked."], "vertical_ionisation_energy_eV": {"ωB97M-V": 7.11, "PBE0-D3(BJ)": 7.12, "r²SCAN-D4": 7.1, "B2GP-PLYP-D3(BJ)": 6.98, "CCSD(T)": 7.01}, "Hartree–Fock_orbitals_[binding_eV,kinetic_eV,electrons]": [[8.0, 25.9, 1, "moved to the ionisation energy"], [9.9, 15.1, 2], [10.0, 12.7, 2], [11.0, 16.8, 1], [11.0, 18.7, 1], [12.5, 51.2, 2], [13.0, 56.4, 4], [23.5, 11.0, 2], [30.8, 80.0, 2], [40.9, 41.3, 2], [42.3, 40.7, 2], [43.4, 42.4, 2], [69.0, 27.4, 2], [558.4, 794.6, 2]], "BEB_cross_section_Å²": {"8 eV": 0.152, "10 eV": 0.516, "12 eV": 1.76, "15 eV": 3.95, "20 eV": 6.8, "30 eV": 9.83, "50 eV": 11.6, "70 eV": 11.7, "100 eV": 11.0, "200 eV": 8.36, "500 eV": 4.79, "1000 eV": 2.88}, "its_peak": {"eV": 60, "Å²": 11.8}, "BEB_rate_coefficient_for_Maxwellian_electrons_m³_per_s": {"kT = 2 eV": {"value": 9.4e-16, "with_the_methods'_highest_and_lowest_ionisation_energies": [9.4e-16, 9.9e-16]}, "kT = 3 eV": {"value": 5.5e-15, "with_the_methods'_highest_and_lowest_ionisation_energies": [5.5e-15, 5.7e-15]}, "kT = 5 eV": {"value": 2.7e-14, "with_the_methods'_highest_and_lowest_ionisation_energies": [2.7e-14, 2.7e-14]}, "kT = 10 eV": {"value": 1.1e-13, "with_the_methods'_highest_and_lowest_ionisation_energies": [1.1e-13, 1.1e-13]}}, "on_G₀W₀'s_levels": {"G₀W₀_levels_[binding_eV,kinetic_eV,electrons,make-up]": [[7.1, 25.5, 1, "56% Zr 4d, 37% Zr 5s"], [9.5, 17.7, 2, "89% I 5p"], [9.7, 13.1, 2, "92% I 5p"], [10.5, 19.1, 2, "79% I 5p"], [11.5, 61.5, 2, "70% O 2p"], [11.7, 51.6, 4, "72% O 2p, 23% Zr 4d"], [20.3, 11.2, 2, "91% I 5s"], [25.9, 82.7, 2, "77% O 2s"], [36.9, 41.0, 2, "98% Zr 4p"], [37.8, 41.1, 4, "92% Zr 4p"], [61.0, 27.6, 2, "97% Zr 4s", "DFT's"], [522.3, 793.9, 2, "100% O 1s", "DFT's"]], "BEB_cross_section_Å²": {"8 eV": 0.153, "10 eV": 0.646, "12 eV": 2.09, "15 eV": 4.58, "20 eV": 7.57, "30 eV": 10.9, "50 eV": 12.8, "70 eV": 12.8, "100 eV": 12.0, "200 eV": 9.13, "500 eV": 5.22, "1000 eV": 3.13}, "its_peak": {"eV": 60, "Å²": 12.9}, "BEB_rate_coefficient_for_Maxwellian_electrons_m³_per_s": {"kT = 2 eV": 1.1e-15, "kT = 3 eV": 6.3e-15, "kT = 5 eV": 3.1e-14, "kT = 10 eV": 1.2e-13}, "agreement": "Its first level, at 7.11 eV, is within 1% of ωB97M-V's vertical ionisation energy without its spin–orbit shift. Its peak is 10% above that on Hartree–Fock's levels, and its rate at kT = 3 eV is 15% above theirs."}, "in_ωB97M-V": {"dipole_moment_D": 5.54, "mean_polarisability_Å³": "It has no value, since the dipole didn't change linearly with the field."}, "atoms_in_ωB97X-D3(BJ)_Å": "Zr 0.000 0.000 0.000; O 1.566 0.691 -0.166; I -1.824 1.190 -1.580", "run_times": ["ωB97X-D3(BJ) relaxations of a neutral species, with its vibrations, and its single points in four functionals and with spin–orbit coupling, and its ions at that structure, its Hartree–Fock orbitals and its dipole in small fields, in PySCF (3 atoms): 571 s on 4 vCPUs (Intel Xeon).", "ωB97X-D3(BJ) single points of a neutral and its cation, with the neutral's Hartree–Fock orbitals and G0W0 levels, in PySCF (3 atoms): 42 s on 4 vCPUs (Intel Xeon)."]}